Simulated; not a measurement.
{"formula": "YSn", "space_group": "Cmcm", "property": "orbital make-up of the electronic states", "method": {"name": "r²SCAN, with Löwdin's projections of the states", "program": "our DFT code", "known_error": "In our tests on 61 crystals, our DFT code and VASP agreed within 0.05 eV on a centre and 1 point on a share nine times in ten, but another choice of orbitals often changes a share by 10 to 60% of itself, and typically moves a centre by 0.1 eV, or by 0.3 for an early metal's d and 0.7 for a metal's p."}, "notes": ["Our DFT code projects the states on free atoms' orbitals, made orthogonal by Löwdin's method, and our own script averages over energy, so counts and shares are approximate.", "A shell's centre is the mean energy of the middle 80% of its filled states, over all its element's atoms, and its marks are the means around their 10% and 90% points. Its count includes its share of the bonds, so a formally empty shell has one too.", "Energies are from the Fermi level, and states are counted down to −17 eV. A shell may have gaps between its marks, so its centre is a mean and needn't be a level. Weight in a distant band can pull a mark far out, and the centre too.", "Densities of states are of both spins, and are converged to about 5%, except beside narrow peaks and in dips. Those at the Fermi level are averaged over about 0.1 eV, so beside a steep edge they take in its tail.", "The rest of the states lies in shells that aren't named, such as most elements' outer s, or in no orbital, as between the atoms. Most metals' empty p shells aren't projected on, so their neighbours' counts and shares take in part of that weight.", "The d shell of Y is wide enough to take in part of the neighbours' states, so its weight in the filled states and at the Fermi level can be too high.", "These states are calculated without spin–orbit coupling, which would split Sn 5p."], "caution": "The crystal's structure or ground state is in some doubt; see the notes after the results.", "structure": {"cell": {"a": 4.557, "b": 13.9, "c": 6.985}, "sites": [["Y", "4c", 0, 0.0432, 0.25], ["Y", "4c", 0, 0.7783, 0.25], ["Sn", "8f", 0, 0.3927, 0.0375]], "relaxed_in": "r²SCAN", "starting_structure": "a calculated one from the Alexandria database"}, "values": {"filled_shells": {"Y 4d": {"electrons_per_atom": 2.1, "centre_eV": -1.92, "lower_mark_eV": -6.3, "upper_mark_eV": -0.3}, "Sn 5s": {"electrons_per_atom": 1.3, "centre_eV": -7.74, "lower_mark_eV": -9.5, "upper_mark_eV": -4.7}, "Sn 5p": {"electrons_per_atom": 2.9, "centre_eV": -2.6, "lower_mark_eV": -5.5, "upper_mark_eV": -1.0}}, "states_at_the_fermi_level_per_eV_per_atom": 0.48, "mean_states_per_eV_per_atom_in_ranges_from_the_fermi_level": {"−1.5 to 0 eV": 0.47, "−0.3 to 0 eV": 0.53, "0 to 0.3 eV": 0.51, "0 to 1.5 eV": 0.52}, "shares_at_the_fermi_level_percent": {"Y 4d": 72, "Sn 5p": 20, "Sn 5s": 1, "the rest": 7}, "states_at_the_fermi_level_per_eV_per_atom_of_its_element": {"Y 4d": 0.7, "Sn 5s": 0.011, "Sn 5p": 0.19}}, "ground_state": {"method": "r²SCAN", "program": "our DFT code", "energy_above_hull_meV_per_atom": 33, "magnetic_order": "ferromagnetic", "kind_of_order_is_decided_in_this_method": false}, "notes_on_the_results": {"notes": ["Within 1.5 eV of the Fermi level the density of states, per eV and atom and averaged over about 0.1 eV, is highest (0.81) at −0.50 eV. Within 1.5 eV of the Fermi level it is lowest (0.29) at −1.35 eV.", "The remaining notes are on the crystal's structure and ground state.", "The crystal lies 33 meV per atom above another structure of this formula, one built by analogy in space group Cmcm too but with its atoms arranged differently.", "DFT often gives a metal weak moments that the real one lacks, so this one's may not be real."]}, "run_times": {"this_property": ["Our DFT code, r²SCAN single point with density of states (8 atoms, 320 k-points, 2,250-point k-mesh for the density of states, spin-polarised): 1.8 min on 16 vCPUs (Intel Xeon)."]}}